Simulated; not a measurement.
{"formula": "Y2Ru", "space_group": "P-62m", "property": "Bader charges", "method": {"name": "r²SCAN, with Bader's analysis of the density", "program": "our DFT code", "known_error": "In our tests on over 100 crystals, our DFT code's and VASP's mean charges of an element differed by 0.01 e in the median, and by about 0.3 e at most, in perchlorates, where our DFT code's match a calculation with all the electrons."}, "notes": ["Sites are numbered by element in the order of the structure's list, and are given only where an element's atoms differ by 0.05 e or more.", "A Bader charge is not an oxidation state: in a salt it's usually smaller, and in an alloy it also counts how the atoms share the space.", "Our own script averages the atoms' charges, and gives any maximum of the density on a bond between two like atoms of a non-metal or metalloid to those atoms.", "Electrons between the atoms, as in an electride, count as an atom's unless the density has a maximum there."], "caution": "The crystal's structure or ground state is in some doubt; see the notes after the results.", "structure": {"cell": {"a": 7.645, "c": 4.24}, "sites": [["Y", "3f", 0.4128, 0, 0], ["Y", "3g", 0.7431, 0, 0.5], ["Ru", "1a", 0, 0, 0], ["Ru", "2d", "1/3", "2/3", 0.5]], "relaxed_in": "r²SCAN", "starting_structure": "a calculated one from the Alexandria database"}, "values": {"mean_charges_e": {"Y": 1.35, "Ru": -2.7}, "charges_of_unlike_sites_e": {"Y1": 1.44, "Y2": 1.25, "Ru1": -2.96, "Ru2": -2.57}, "mean_basin_volumes_Å3": {"Y": 17.7, "Ru": 36.2}}, "ground_state": {"method": "r²SCAN", "program": "our DFT code", "energy_above_hull_meV_per_atom": 61, "magnetic_order": "none"}, "notes_on_the_results": {"notes": ["The remaining notes are on the crystal's structure and ground state.", "Another structure of this formula, one from Alexandria in space group I4/mcm, lies 30 meV per atom below the crystal."]}, "run_times": {"this_property": ["Our DFT code, r²SCAN single point with Bader charges (9 atoms, 588 k-points): 65 s on 4 vCPUs (Intel Xeon)."]}}